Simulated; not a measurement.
{"formula": "Ta5N6", "space_group": "P6_3/mcm", "property": "core-level shift in X-ray photoemission", "of": {"line": "N 1s", "reference": "TiN, in space group 225"}, "method": {"name": "r²SCAN without spin–orbit coupling, with a core electron lifted to the Fermi level on one atom in a supercell of 66 atoms, and the valence electrons relaxed (ΔSCF). Our own script subtracts the reference crystal's result", "program": "VASP 6.6.1", "known_error": "In our tests on 43 lines of metals it missed the measured shifts by 0.3 eV on average, and Pd's and Pt's in intermetallics were about 0.6 too high."}, "notes": ["A positive shift is a higher binding energy than the reference's. The initial-state part is from the level's depth in the ground state, and the screening part is positive where the hole is screened less well than in the reference. Satellites, vibrations and surfaces are left out.", "The level's depth is from the crystal's own cell, and the screening part from two runs of the supercell with the same settings, with the hole and without. There the hole's atom is a species of its own, and the others may have softer PAW files.", "The reference was calculated at its measured structure."], "structure": {"cell": {"a": 5.185, "c": 10.421}, "sites": [["Ta", "4d", "1/3", "2/3", 0], ["Ta", "6g", 0.3241, 0, 0.25], ["N", "12k", 0.3414, 0, 0.6214]], "relaxed_in": "r²SCAN", "starting_structure": "a measured one from the Crystallography Open Database"}, "values": {"binding_energy_from_the_fermi_level_eV": 397.76, "binding_energy_shift_eV": 0.59, "initial_state_part_eV": 0.51, "screening_part_eV": 0.08, "counted_from": "the Fermi level", "reference_counted_from": "the Fermi level"}, "ground_state": {"method": "r²SCAN", "program": "our DFT code", "energy_above_hull_meV_per_atom": 18, "magnetic_order": "none"}, "run_times": {"this_property": ["VASP, r²SCAN ground state with its core levels, 2 runs: 46 s (2 atoms, 22×22×22 k-mesh) and 2.3 min (22 atoms, 500 k-points) on 16 vCPUs.", "VASP, r²SCAN ΔSCF core-level binding energy from a ground state and a core-hole run, 2 runs: 6.1 min (54 atoms, 4×4×4 k-mesh) and 19 min (66 atoms, 48 k-points) on 16 vCPUs (AMD EPYC).", "Together these used 7.6 vCPU-hours.", "Its runs, timed or not, include those on its reference."]}}